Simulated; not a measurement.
{"material": "amorphous SiO₂/largely crystalline HfO₂ with an oxide layer of 75% C and 25% Lu", "family": "dipole layers between amorphous silica and largely crystalline hafnia", "design": {"dopant": "Lu", "codopant": "C", "share": 75}, "added_cations_1e14_per_cm2": {"C": 5.44, "Lu": 1.81}, "method": "Learned potentials made this structure. NEP89 quenched the two films, and PET-MAD relaxed them, and then, with every mass set to 25 u, melted the middle of the stack at 5000 K, held it at 3200 K for 4.5 ps, cooled it to 1400 K in 9 ps and then to 100 K, and relaxed it. r²SCAN at 500 eV (PAW, Γ point, dipole correction) then relaxed it for up to 12 steps, towards 0.12 eV/Å. Atoms tagged 0 stayed where the potentials put them, and those tagged 2 moved as one body. The undoped stacks' and crystalline oxides' values were calculated beforehand in the DFT code, with the same PAW files. A threshold shift is the vacuum step of a blank, which is the same stack with a layer of HfO₂, less this stack's. In trials with C alone, no chain of bonds joined the silica to the hafnia in 12 of 16 cells. The shift of such a cell is that of two separate faces with the oxide between them, and not of a bonded gate stack. About half of the carbon was free CO₂.", "check_against_measurements": "This method missed its check: for six elements, differences between mean shifts were 0.32 V off, where 0.25 was allowed and predicting no change gives 0.44. That supports a large change's direction, and not its size. The other quantities are unchecked. No measured shift was compared for C. No measured shift was compared for Lu.", "limits": "There is no silicon channel, gate metal or fixed charge, and the layer was put at the interface by hand. The potentials have no explicit long-range electrostatics. PET-MAD's energies favour large dipoles more than r²SCAN's do, so it probably exaggerates differences between layers. The slab's free faces can set its gap. The melt's height is fixed by an assumed volume for each oxide, which the added thickness mostly repeats.", "note": "This is one small glass. Its step scatters from glass to glass by 0.6 to 1.2 V, depending on the layer, so only the mean of many is a prediction. A state's shares are as the DFT code divides it among the atoms, and another division would give other shares.", "zero_of_the_shifts": "The blank only adds HfO₂ to HfO₂, which should shift nothing, yet its vacuum step lies 0.26 ± 0.05 V from that of the stack with no layer, for an unknown cause. So the zero of these shifts is unsure by about that much, and those from the blank were mostly more negative than the measured ones.", "threshold_shift_of_all_cells_V": {"mean": -0.466, "standard_error": 0.112, "cells": 119, "mean_from_the_stack_with_no_layer": -0.196}, "r2SCAN": {"vacuum_step_hafnia_less_silica_eV": -2.495, "slab_gap_eV": 3.667, "highest_filled_state_shares": {"O": 0.92, "Si": 0.01, "Hf": 0.03, "Lu": 0.04, "C": 0.0}, "lowest_empty_state_shares": {"O": 0.39, "Si": 0.0, "Hf": 0.61, "Lu": 0.0, "C": 0.0}, "threshold_shift_V": 1.611, "largest_force_left_eV_per_angstrom": 0.169, "dopants": {"C": {"effective_coordination_number": 2.46, "oxygen_bond_angstrom": 1.221, "share_of_its_oxygens_on_Si": 0.0, "share_of_its_oxygens_on_Hf": 0.33}, "Lu": {"effective_coordination_number": 5.08, "oxygen_bond_angstrom": 2.191, "share_of_its_oxygens_on_Si": 0.09, "share_of_its_oxygens_on_Hf": 0.36}}, "Si_O_Si_bridges": 47, "oxygens_on_one_Si": 2, "O_O_bonds": 0}, "structure_from_the_learned_potentials": {"cell_angstrom": [10.5, 10.5, 30.0], "elements": "O Si O O O O Si O O O Si O O Si O O Si Si Si O O Si O O O Si Si O Si O O O Si O O Si Si O O Si O Si O Si O O O O Si Si O O Si O O Si O O Si O O O O O O O Si O O O Si O O O Hf O O O O O Hf O O Hf O O Hf O O O Hf O O O Hf O O O Hf O Hf O O O O O O O O O O O Hf O O Hf Hf Hf O O Hf O O Hf Hf Hf Hf Hf Hf Hf O O O Hf Hf Hf O O O O O O Hf O Lu O O C O O O O O O O Lu O O O C C C C C O O O", "tags": "01001000101100110111010010110011010010011000100000010010000101110110111111221222111211221221211221211122211212222211212222212122211111112111121211111111111111111111111", "positions_angstrom": [[7.891, 5.193, 6.375], [9.357, 1.746, 10.424], [6.822, 0.282, 8.104], [1.609, 0.13, 8.055], [1.852, 1.653, 10.346], [0.536, 1.276, 5.933], [8.693, 3.921, 7.039], [8.406, 7.182, 8.076], [2.98, 9.246, 11.95], [0.491, 7.145, 7.968], [8.868, 4.59, 10.17], [7.83, 1.728, 9.911], [2.058, 3.404, 5.425], [9.74, 7.282, 9.014], [9.621, 6.062, 10.16], [7.022, 8.828, 9.915], [4.563, 2.6, 8.313], [1.917, 8.19, 12.649], [3.102, 5.403, 11.5], [7.345, 4.558, 10.762], [5.439, 8.671, 7.808], [9.729, 9.317, 11.322], [3.94, 5.146, 5.286], [1.858, 6.798, 5.695], [2.9, 5.635, 9.912], [4.308, 0.776, 5.984], [6.088, 5.586, 10.88], [0.484, 8.615, 12.018], [6.03, 9.64, 8.958], [7.02, 7.79, 5.902], [5.559, 8.983, 12.072], [3.713, 1.845, 12.393], [7.302, 1.797, 8.37], [9.776, 8.704, 9.799], [4.41, 7.724, 5.54], [0.564, 7.515, 6.372], [6.958, 8.403, 11.484], [9.622, 7.086, 5.744], [4.414, 2.258, 5.236], [3.047, 2.51, 11.107], [9.722, 0.475, 11.385], [1.221, 1.483, 8.857], [6.127, 2.892, 8.411], [3.434, 6.524, 6.022], [4.742, 5.253, 11.77], [3.928, 3.719, 7.359], [5.436, 10.142, 5.627], [4.317, 1.161, 7.576], [8.194, 6.815, 6.495], [3.628, 3.622, 5.77], [8.135, 2.38, 7.086], [2.4, 6.633, 12.317], [0.884, 2.815, 6.354], [3.536, 6.479, 7.632], [10.132, 1.446, 9.043], [1.424, 10.497, 6.433], [8.848, 4.271, 8.599], [2.868, 0.084, 5.697], [5.616, 8.594, 6.191], [9.626, 3.306, 10.91], [0.703, 9.109, 6.114], [6.845, 6.814, 11.604], [2.44, 3.936, 11.735], [4.834, 10.237, 9.936], [10.112, 3.799, 6.265], [4.029, 2.763, 9.827], [4.02, 6.511, 9.15], [1.507, 2.741, 7.87], [5.517, 5.882, 9.374], [8.356, 8.901, 12.11], [4.295, 9.132, 11.035], [4.046, 7.874, 10.032], [5.525, 8.354, 18.826], [5.104, 3.934, 15.04], [10.118, 0.549, 23.235], [8.371, 9.932, 22.948], [3.301, 8.451, 20.552], [6.619, 9.61, 24.76], [8.369, 7.209, 22.756], [8.366, 1.959, 22.748], [1.195, 2.122, 20.688], [10.016, 3.108, 13.889], [2.463, 7.273, 16.711], [4.868, 8.463, 24.337], [10.101, 6.457, 21.106], [4.787, 5.888, 18.962], [1.367, 8.465, 24.34], [1.367, 4.686, 22.95], [3.213, 6.003, 21.112], [4.867, 9.934, 22.945], [8.367, 3.21, 24.334], [6.632, 0.789, 21.104], [8.368, 4.684, 22.948], [4.122, 2.04, 16.804], [8.273, 7.118, 20.555], [3.119, 1.918, 24.704], [3.122, 7.169, 24.713], [10.086, 0.71, 21.103], [6.618, 5.798, 23.239], [10.069, 3.203, 20.356], [10.128, 10.105, 18.892], [8.636, 8.763, 19.416], [4.865, 4.685, 22.949], [6.614, 7.17, 24.708], [6.617, 1.918, 24.702], [1.488, 5.91, 19.155], [8.354, 0.795, 19.053], [4.864, 7.21, 22.753], [1.005, 8.937, 19.75], [4.865, 1.959, 22.748], [10.114, 1.917, 24.707], [1.367, 9.934, 22.947], [3.117, 0.549, 23.233], [1.364, 7.212, 22.758], [3.101, 0.83, 21.119], [8.449, 2.074, 20.621], [8.369, 8.462, 24.339], [3.058, 4.834, 19.336], [3.116, 9.611, 24.76], [1.364, 1.962, 22.75], [4.866, 3.21, 24.334], [10.119, 9.609, 24.764], [10.115, 7.167, 24.716], [1.462, 7.203, 20.628], [10.117, 5.8, 23.242], [4.866, 1.964, 20.568], [1.366, 3.212, 24.336], [6.619, 0.547, 23.232], [3.116, 5.8, 23.241], [6.75, 9.85, 19.515], [3.174, 9.557, 17.571], [1.331, 0.945, 19.059], [6.651, 8.53, 21.029], [6.532, 4.759, 18.94], [5.001, 7.339, 20.589], [2.914, 10.058, 19.412], [6.617, 4.358, 24.762], [6.543, 5.92, 21.03], [3.186, 0.059, 15.079], [6.711, 3.203, 20.236], [4.888, 0.422, 19.323], [10.117, 4.357, 24.764], [1.833, 8.97, 16.114], [3.116, 4.358, 24.764], [4.024, 2.14, 14.44], [2.955, 3.807, 17.502], [5.23, 6.0, 15.859], [3.9, 2.934, 17.607], [4.658, 3.108, 18.724], [1.737, 8.405, 14.212], [8.025, 5.961, 18.938], [1.698, 2.708, 14.547], [2.896, 3.27, 20.549], [10.302, 4.012, 16.775], [7.025, 9.816, 17.03], [4.463, 7.63, 17.038], [4.704, 8.932, 15.36], [8.433, 3.386, 17.981], [5.323, 0.462, 14.694], [5.502, 4.768, 15.921], [7.592, 10.093, 16.045], [0.603, 2.916, 14.203], [4.423, 10.125, 15.047], [9.371, 3.723, 17.382], [6.226, 4.346, 16.932], [0.149, 9.626, 17.073], [8.177, 10.352, 15.093]]}, "structure_after_r2SCAN": {"cell_angstrom": [10.5, 10.5, 30.0], "elements": "O Si O O O O Si O O O Si O O Si O O Si Si Si O O Si O O O Si Si O Si O O O Si O O Si Si O O Si O Si O Si O O O O Si Si O O Si O O Si O O Si O O O O O O O Si O O O Si O O O Hf O O O O O Hf O O Hf O O Hf O O O Hf O O O Hf O O O Hf O Hf O O O O O O O O O O O Hf O O Hf Hf Hf O O Hf O O Hf Hf Hf Hf Hf Hf Hf O O O Hf Hf Hf O O O O O O Hf O Lu O O C O O O O O O O Lu O O O C C C C C O O O", "tags": "01001000101100110111010010110011010010011000100000010010000101110110111111221222111211221221211221211122211212222211212222212122211111112111121211111111111111111111111", "positions_angstrom": [[7.891, 5.193, 6.375], [9.356, 1.738, 10.433], [6.822, 0.282, 8.104], [1.609, 0.13, 8.055], [1.878, 1.613, 10.344], [0.536, 1.276, 5.933], [8.693, 3.921, 7.039], [8.406, 7.182, 8.076], [2.892, 9.2, 11.771], [0.491, 7.145, 7.968], [8.895, 4.581, 10.169], [7.831, 1.728, 9.912], [2.058, 3.404, 5.425], [9.74, 7.282, 9.014], [9.637, 6.06, 10.156], [7.018, 8.839, 9.924], [4.563, 2.6, 8.313], [1.905, 8.108, 12.499], [3.139, 5.295, 11.474], [7.381, 4.536, 10.781], [5.439, 8.671, 7.808], [9.692, 9.302, 11.327], [3.94, 5.146, 5.286], [1.858, 6.798, 5.695], [2.956, 5.486, 9.88], [4.308, 0.776, 5.984], [6.116, 5.548, 10.87], [0.417, 8.553, 12.045], [6.03, 9.64, 8.958], [7.02, 7.79, 5.902], [5.494, 8.926, 12.03], [3.849, 1.652, 12.307], [7.302, 1.797, 8.37], [9.757, 8.702, 9.805], [4.41, 7.724, 5.54], [0.564, 7.515, 6.372], [6.931, 8.385, 11.479], [9.622, 7.086, 5.744], [4.414, 2.258, 5.236], [3.108, 2.409, 11.102], [9.706, 0.454, 11.39], [1.221, 1.483, 8.857], [6.127, 2.892, 8.411], [3.434, 6.524, 6.022], [4.776, 5.211, 11.766], [3.928, 3.719, 7.359], [5.436, 10.142, 5.627], [4.317, 1.161, 7.576], [8.194, 6.815, 6.495], [3.628, 3.622, 5.77], [8.135, 2.38, 7.086], [2.379, 6.554, 12.194], [0.884, 2.815, 6.354], [3.536, 6.479, 7.632], [10.136, 1.443, 9.057], [1.424, 10.497, 6.433], [8.848, 4.271, 8.599], [2.868, 0.084, 5.697], [5.616, 8.594, 6.191], [9.645, 3.294, 10.913], [0.703, 9.109, 6.114], [6.844, 6.799, 11.583], [2.544, 3.816, 11.793], [4.8, 10.201, 9.902], [10.112, 3.799, 6.265], [4.059, 2.734, 9.832], [4.046, 6.415, 9.131], [1.507, 2.741, 7.87], [5.552, 5.813, 9.356], [8.317, 8.898, 12.123], [4.26, 9.069, 10.952], [4.065, 7.781, 9.998], [6.474, 7.654, 18.535], [5.957, 3.344, 14.784], [11.079, -0.176, 22.963], [9.332, 9.208, 22.676], [4.268, 7.73, 20.295], [7.58, 8.886, 24.488], [9.33, 6.484, 22.484], [9.327, 1.235, 22.477], [2.153, 1.431, 20.426], [10.904, 2.547, 13.848], [3.426, 6.768, 16.057], [5.828, 7.739, 24.066], [11.07, 5.727, 20.821], [5.768, 5.163, 18.718], [2.328, 7.74, 24.069], [2.328, 3.962, 22.679], [4.165, 5.277, 20.849], [5.828, 9.209, 22.674], [9.328, 2.486, 24.063], [7.595, 0.08, 20.84], [9.329, 3.96, 22.677], [5.047, 1.345, 16.528], [9.239, 6.398, 20.276], [4.08, 1.193, 24.433], [4.083, 6.445, 24.441], [11.04, 0.011, 20.839], [7.579, 5.073, 22.968], [11.024, 2.505, 20.096], [11.062, 9.443, 18.719], [9.585, 8.063, 19.18], [5.826, 3.961, 22.678], [7.575, 6.445, 24.436], [7.578, 1.194, 24.431], [2.544, 5.315, 18.802], [9.296, 0.116, 18.81], [5.825, 6.486, 22.481], [1.96, 8.253, 19.549], [5.826, 1.235, 22.477], [11.075, 1.192, 24.436], [2.328, 9.21, 22.676], [4.078, -0.176, 22.962], [2.325, 6.488, 22.487], [4.062, 0.127, 20.86], [9.391, 1.387, 20.36], [9.33, 7.738, 24.067], [4.039, 4.151, 19.063], [4.077, 8.886, 24.489], [2.325, 1.237, 22.479], [5.827, 2.486, 24.063], [11.08, 8.885, 24.492], [11.076, 6.443, 24.445], [2.429, 6.505, 20.354], [11.078, 5.076, 22.971], [5.832, 1.249, 20.294], [2.327, 2.488, 24.065], [7.58, -0.177, 22.961], [4.077, 5.076, 22.97], [7.7, 9.132, 19.248], [4.118, 8.878, 17.334], [2.301, 0.256, 18.822], [7.593, 7.813, 20.76], [7.497, 4.047, 18.638], [5.966, 6.625, 20.301], [3.854, 9.348, 19.172], [7.578, 3.634, 24.491], [7.517, 5.206, 20.765], [4.122, -0.612, 14.781], [7.66, 2.498, 19.966], [5.84, -0.285, 19.075], [11.078, 3.633, 24.493], [2.687, 8.5, 15.837], [4.076, 3.634, 24.493], [4.743, 1.631, 14.2], [3.953, 3.163, 17.206], [6.216, 5.386, 15.638], [4.857, 2.25, 17.33], [5.611, 2.391, 18.452], [1.911, 8.319, 14.072], [8.982, 5.264, 18.652], [2.462, 2.092, 14.818], [3.833, 2.577, 20.263], [11.304, 3.775, 16.835], [7.961, 9.31, 16.803], [5.38, 7.099, 16.643], [5.852, 8.47, 15.078], [9.428, 2.733, 17.721], [6.174, 0.022, 14.279], [6.426, 4.139, 15.662], [8.55, 9.837, 15.935], [1.437, 2.329, 14.301], [5.407, 9.598, 14.712], [10.369, 3.287, 17.291], [7.161, 3.662, 16.648], [1.056, 9.029, 16.915], [9.145, 10.346, 15.094]]}, "run_times": ["melt and quench of 2 cells with the learned potential PET-MAD, 64 runs (167 atoms): 2,391 to 5,762 s each on 4 vCPUs (AMD EPYC, Intel Xeon).", "r²SCAN relaxation, 122 runs (167 atoms): 195 to 1,183 s each on 16 vCPUs (AMD EPYC, Intel Xeon).", "HSE06 single point, 4 runs (167 atoms): 502 to 599 s each on 16 vCPUs (AMD EPYC).", "r²SCAN relaxation (167 atoms): 534 s on 16 vCPUs (AMD EPYC)."]}